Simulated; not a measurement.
{"material": "amorphous C₆₁H₃₉ at 1.731 g/cm³", "family": "covalent amorphous films", "design": {"base": "C", "second": "H", "second_percent": 39, "third": null, "third_percent": 0, "fourth": null, "fourth_percent": 0, "packing": 68}, "nominal_atomic_percent": {"C": 61.0, "H": 39.0}, "method": "One cell of this glass, which learned potentials quenched from the melt and DFT then relaxed. One cell's values scatter about the glass's. Springs hindered gas molecules from forming while it was hot, and where there is Si they also hinder any O from bonding to C or H. The density is an input. So fast a quench leaves far more dangling bonds than a real film has, and the composition may really crystallise or unmix. VASP then calculated the cells in r²SCAN+rVV10 at one k-point, without spin. A cell counts as relaxed if no force is over 0.15 eV/Å. A learned potential proposes how the ions follow a strain or a field, and directions in which it slides are pinned. That can leave one cell's modulus a fifth too high. The moduli are Voigt's averages, an upper bound. Neighbours are counted within 0.4 Å of the sum of their covalent radii but not across four-membered rings, and their means are over the atoms other than hydrogen. The mean bond length averages each kind of bond's median, and leaves out bonds to hydrogen. The formation energy is from the elements' crystals and molecules, whose runs had their own cutoff and k-meshes, with no correction. The electrons' responses are plain r²SCAN's. The spectrum is of independent electrons on a finer mesh, with the empty bands raised by HSE06's shift. The index is at 633 nm, from ε∞ in a finite field, with that spectrum's dispersion. A defect's absorption can pull a cell's index below √ε∞.", "check_against_measurements": {"summary": "Against measurements on deposited films, at their measured densities, this method's mean error, and its root-mean-square error in a change, were: Young's modulus 15% high and 31% (9 cases, and 4 with no value); index 31% high and 76% (10 cases, and 7 with no value); dielectric constant κ 4% low and 23% (13 cases, and 1 with no value). Over amorphous materials of all sorts, they were 1% high and 2% for 50 bond lengths, and 1% high and 13% for 53 coordination numbers. The index did no better than predicting no change. No formation energy or thermal conductivity was compared.", "properties": {"Young's modulus": {"bar": "missed, with an error in a change of 31%, against a bar of 22% and 143% for predicting no change", "least_change_taken_as_resolved": "37%"}, "dielectric constant κ": {"bar": "missed, with an error in a change of 23%, against a bar of 15% and 40% for predicting no change", "least_change_taken_as_resolved": "27%"}, "mean bond length": {"bar": "missed, with an error in a change of 2.7% among films, against a bar of 2% and 22% for predicting no change", "least_change_taken_as_resolved": "4%"}, "mean coordination number": {"bar": "missed, with an error in a change of 13% (15% among films), against a bar of 10% and 69% for predicting no change", "least_change_taken_as_resolved": "17%"}}, "failed": {"refractive index": "an error in a change of 76%, against a bar of 3.5% and 18% for predicting no change"}}, "atoms_in_the_cell": {"C": 85, "H": 54}, "density_g_per_cm3": 1.731, "youngs_modulus_gpa": 124.002, "mean_coordination": 3.294, "mean_bond_length_angstrom": 1.464, "formation_energy_ev_per_atom": 0.167, "pressure_gpa": 2.494, "bulk_modulus_gpa": 85.006, "shear_modulus_gpa": 49.329, "failures": [], "structure_from_the_learned_potential": {"cubic_cell_side_angstrom": 10.104, "positions_angstrom": {"C": [[8.796, 9.593, 1.329], [5.214, 6.76, 6.41], [4.347, 6.63, 0.41], [5.102, 4.31, 6.909], [3.461, 8.096, 8.163], [6.55, 1.579, 3.648], [2.928, 0.052, 4.959], [6.742, 5.294, 3.17], [0.475, 4.949, 7.795], [8.569, 1.058, 4.849], [5.823, 3.128, 8.941], [7.723, 9.325, 3.602], [7.585, 0.653, 3.971], [2.528, 4.953, 0.12], [3.172, 6.163, 9.753], [7.339, 6.766, 1.251], [7.071, 7.931, 0.344], [7.163, 2.373, 9.113], [5.035, 3.645, 2.528], [4.708, 2.351, 8.227], [8.462, 2.212, 5.664], [7.738, 2.748, 0.371], [6.221, 3.97, 3.214], [9.631, 5.21, 6.798], [1.068, 9.815, 9.003], [7.846, 4.672, 5.247], [2.894, 6.456, 4.778], [6.853, 2.943, 3.946], [8.331, 4.82, 6.612], [4.88, 7.596, 7.642], [4.76, 0.838, 8.251], [5.275, 1.326, 3.144], [4.767, 2.864, 6.754], [9.065, 7.154, 5.554], [1.349, 6.969, 2.851], [5.694, 10.101, 0.363], [8.33, 8.309, 7.765], [9.284, 8.265, 6.554], [8.842, 2.044, 7.056], [2.891, 8.926, 5.734], [2.527, 3.098, 1.511], [1.666, 6.309, 3.971], [7.712, 3.281, 4.99], [2.134, 7.924, 2.056], [0.325, 4.387, 9.019], [9.772, 1.032, 7.527], [4.605, 5.386, 6.218], [7.976, 7.041, 4.752], [9.716, 0.243, 8.841], [4.032, 8.803, 9.395], [2.696, 6.942, 8.727], [2.154, 0.198, 3.829], [1.227, 3.104, 0.813], [4.624, 8.003, 0.229], [5.701, 8.243, 4.437], [0.05, 6.082, 5.716], [2.664, 8.992, 7.154], [6.14, 4.365, 8.03], [3.849, 1.049, 5.475], [4.469, 0.127, 9.557], [3.05, 2.146, 2.384], [5.022, 5.858, 1.395], [7.179, 8.334, 4.619], [2.159, 1.14, 2.807], [8.722, 9.172, 8.961], [8.679, 6.153, 1.088], [4.872, 7.61, 5.252], [0.84, 0.661, 6.881], [3.209, 4.247, 1.142], [8.434, 8.876, 2.575], [1.65, 9.859, 7.62], [4.446, 2.358, 2.726], [4.423, 4.617, 1.724], [5.786, 8.678, 0.864], [1.341, 4.255, 9.966], [7.556, 4.051, 7.548], [3.433, 7.714, 5.146], [8.25, 8.878, 0.096], [0.562, 4.029, 4.204], [3.648, 2.283, 5.959], [6.36, 6.105, 1.984], [0.678, 5.436, 4.568], [7.977, 2.826, 7.941], [3.561, 5.32, 5.248], [7.549, 5.684, 4.293]], "H": [[9.459, 6.889, 0.909], [6.302, 6.628, 6.478], [7.347, 8.635, 7.416], [2.245, 7.54, 1.05], [9.356, 0.357, 5.056], [8.654, 5.564, 0.164], [1.103, 8.823, 9.452], [9.486, 3.925, 9.258], [1.638, 0.364, 9.676], [6.577, 0.15, 9.868], [6.814, 7.532, 9.462], [8.948, 5.478, 1.898], [5.47, 3.447, 9.918], [1.609, 8.869, 1.946], [1.715, 6.762, 8.334], [0.197, 8.185, 6.924], [9.481, 0.915, 9.663], [9.884, 9.67, 1.225], [8.192, 7.284, 8.116], [5.796, 8.605, 1.945], [4.878, 0.326, 3.094], [9.239, 9.223, 6.062], [8.764, 2.42, 0.511], [8.701, 7.834, 2.627], [5.71, 0.74, 1.147], [3.679, 0.693, 10.076], [5.692, 2.411, 6.357], [5.479, 8.499, 7.534], [5.293, 7.047, 8.475], [0.386, 3.232, 1.511], [7.298, 8.838, 5.58], [3.117, 8.122, 2.472], [2.662, 2.73, 5.991], [3.743, 2.672, 8.639], [7.133, 2.322, 1.169], [3.208, 4.358, 4.913], [8.419, 0.512, 1.388], [1.022, 2.171, 0.278], [3.994, 0.51, 7.566], [0.301, 3.414, 5.067], [7.043, 1.306, 9.045], [6.105, 5.313, 8.57], [1.478, 3.668, 3.742], [0.375, 6.732, 2.458], [1.364, 9.566, 3.756], [5.251, 8.825, 3.655], [0.87, 6.666, 6.143], [1.099, 1.027, 5.901], [1.246, 1.12, 2.22], [5.713, 0.491, 7.837], [1.488, 5.2, 7.504], [7.71, 3.829, 0.496], [4.844, 0.644, 5.645], [9.866, 3.828, 3.474]]}}, "structure_relaxed_by_dft": {"cubic_cell_side_angstrom": 10.104, "positions_angstrom": {"C": [[8.787, 9.582, 1.332], [5.156, 6.83, 6.384], [4.346, 6.667, 0.452], [5.053, 4.395, 6.956], [3.467, 8.15, 8.18], [6.622, 1.572, 3.622], [2.987, 0.094, 4.958], [6.773, 5.288, 3.195], [0.475, 4.939, 7.864], [8.52, 0.986, 4.973], [5.786, 3.208, 8.993], [7.752, 9.293, 3.625], [7.614, 0.621, 4.009], [2.562, 4.946, 0.13], [3.204, 6.164, 9.756], [7.354, 6.777, 1.285], [7.068, 7.918, 0.346], [7.127, 2.454, 9.191], [5.08, 3.647, 2.529], [4.681, 2.413, 8.264], [8.423, 2.18, 5.743], [7.71, 2.852, 0.44], [6.266, 3.961, 3.227], [9.634, 5.178, 6.854], [1.053, 9.819, 9.049], [7.849, 4.66, 5.291], [2.814, 6.514, 4.817], [6.901, 2.935, 3.955], [8.329, 4.824, 6.657], [4.88, 7.688, 7.616], [4.781, 0.901, 8.249], [5.379, 1.312, 3.078], [4.708, 2.952, 6.807], [9.07, 7.102, 5.614], [1.354, 6.552, 2.718], [5.749, 0.014, 0.31], [8.215, 8.694, 7.629], [9.335, 8.147, 6.696], [8.795, 2.082, 7.132], [2.899, 9.027, 5.739], [2.596, 3.054, 1.5], [1.663, 6.207, 3.98], [7.727, 3.265, 5.035], [1.813, 7.67, 1.878], [0.326, 4.393, 9.093], [9.769, 1.089, 7.602], [4.539, 5.45, 6.251], [8.004, 7.017, 4.768], [9.716, 0.295, 8.911], [4.025, 8.852, 9.419], [2.779, 6.906, 8.68], [2.461, 0.017, 3.649], [1.282, 3.059, 0.825], [4.617, 8.053, 0.248], [5.701, 8.238, 4.402], [0.071, 6.027, 5.761], [2.638, 9.038, 7.187], [6.104, 4.446, 8.074], [3.778, 1.218, 5.465], [4.492, 0.177, 9.554], [3.169, 2.081, 2.297], [5.021, 5.909, 1.434], [7.191, 8.304, 4.631], [2.43, 0.89, 2.588], [8.692, 9.248, 8.963], [8.694, 6.172, 1.075], [4.821, 7.654, 5.203], [0.81, 0.717, 6.934], [3.252, 4.24, 1.16], [8.457, 8.854, 2.582], [1.623, 9.864, 7.653], [4.524, 2.345, 2.682], [4.451, 4.631, 1.748], [5.801, 8.711, 0.865], [1.371, 4.244, 10.005], [7.514, 4.098, 7.594], [3.352, 7.783, 5.093], [8.25, 8.86, 0.084], [0.49, 3.947, 4.178], [3.548, 2.393, 6.054], [6.376, 6.131, 2.024], [0.733, 5.32, 4.651], [7.931, 2.876, 7.999], [3.486, 5.349, 5.276], [7.578, 5.674, 4.311]], "H": [[9.505, 6.901, 1.037], [6.244, 6.672, 6.419], [7.669, 9.514, 7.14], [1.781, 7.407, 0.823], [9.211, 0.225, 5.299], [8.669, 5.742, 0.062], [1.045, 8.813, 9.473], [9.482, 3.953, 9.366], [1.664, 0.334, 9.719], [6.59, 0.067, 9.738], [6.798, 7.473, 9.485], [8.916, 5.366, 1.774], [5.417, 3.538, 9.963], [1.117, 8.508, 1.997], [1.908, 6.603, 8.131], [10.055, 7.687, 7.379], [9.491, 0.969, 9.739], [9.871, 9.709, 1.224], [7.499, 7.886, 7.793], [5.83, 8.653, 1.95], [5.019, 0.301, 2.966], [9.901, 8.964, 6.251], [8.74, 2.523, 0.588], [8.755, 7.817, 2.642], [5.882, 0.795, 1.049], [3.727, 0.755, 10.097], [5.612, 2.501, 6.359], [5.471, 8.601, 7.484], [5.313, 7.145, 8.448], [0.457, 3.165, 1.545], [7.294, 8.797, 5.597], [2.807, 8.027, 2.146], [2.551, 2.796, 6.223], [3.709, 2.692, 8.701], [7.109, 2.421, 1.241], [3.218, 4.381, 4.872], [8.362, 0.489, 1.383], [1.072, 2.143, 0.259], [4.06, 0.558, 7.518], [0.223, 3.295, 5.013], [6.995, 1.387, 9.168], [6.069, 5.395, 8.619], [1.381, 3.558, 3.678], [0.547, 5.962, 2.303], [1.816, 9.259, 3.547], [5.289, 8.831, 3.601], [0.896, 6.619, 6.182], [1.061, 1.089, 5.95], [1.654, 0.667, 1.855], [5.763, 0.603, 7.852], [1.491, 5.141, 7.544], [7.674, 3.936, 0.559], [4.835, 0.934, 5.449], [9.748, 3.869, 3.473]]}}, "run_times": ["melt and quenches on learned NEPs in LAMMPS, and an anneal on PET-MAD-S 1.6, 6 runs (138 to 139 atoms): 8,367 to 8,531 s each on 4 vCPUs (AMD EPYC).", "r²SCAN+rVV10 relaxation in VASP, 6 runs (138 to 139 atoms): 575 to 871 s each on 16 vCPUs (AMD EPYC).", "r²SCAN response to a field in VASP, with no result, 3 runs: 86 to 1,855 s each on 16 vCPUs (AMD EPYC, Intel Xeon).", "r²SCAN+rVV10 elastic constants in VASP, 6 runs (138 to 139 atoms): 653 to 1,190 s each on 16 vCPUs (AMD EPYC, Intel Xeon).", "HSE06 levels in VASP, 4 runs (138 to 139 atoms): 73 to 513 s each on 16 vCPUs (AMD EPYC).", "r²SCAN optical spectrum in VASP, 4 runs (138 to 139 atoms): 439 to 583 s each on 16 vCPUs (AMD EPYC).", "r²SCAN response to a field in VASP (138 atoms): 3,620 s on 16 vCPUs (AMD EPYC).", "r²SCAN+rVV10 force constants in VASP (138 atoms): 971 s on 16 vCPUs (AMD EPYC)."]}